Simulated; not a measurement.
{"formula": "ScMgZn6", "space_group": "Amm2", "property": "orbital make-up of the electronic states", "method": {"name": "r²SCAN, with Löwdin's projections of the states", "program": "our DFT code", "known_error": "In our tests on 61 crystals, our DFT code and VASP agreed within 0.05 eV on a centre and 1 point on a share nine times in ten, but another choice of orbitals often changes a share by 10 to 60% of itself, and typically moves a centre by 0.1 eV, or by 0.3 for an early metal's d and 0.7 for a metal's p."}, "notes": ["Our DFT code projects the states on free atoms' orbitals, made orthogonal by Löwdin's method, and our own script averages over energy, so counts and shares are approximate.", "A shell's centre is the mean energy of the middle 80% of its filled states, over all its element's atoms, and its marks are the means around their 10% and 90% points. Its count includes its share of the bonds, so a formally empty shell has one too.", "In our tests against measurement (in arXiv:1505.05245 and arXiv:2007.11150), r²SCAN put the d states of Zn and Cd 1.6 to 3.2 eV too high.", "Energies are from the Fermi level, and states are counted down to −17 eV. A shell may have gaps between its marks, so its centre is a mean and needn't be a level. Weight in a distant band can pull a mark far out, and the centre too.", "Densities of states are of both spins, and are converged to about 5%, except beside narrow peaks and in dips. Those at the Fermi level are averaged over about 0.1 eV, so beside a steep edge they take in its tail.", "The d shell of Sc is wide enough to take in part of the neighbours' states, so its weight in the filled states and at the Fermi level can be too high."], "caution": "Some of these results are doubtful; see the notes after them.", "structure": {"cell": {"a": 4.254, "b": 6.412, "c": 9.379}, "sites": [["Sc", "2a", 0, 0, 0], ["Mg", "2b", 0.5, 0, 0.2582], ["Zn", "2a", 0, 0, 0.4517], ["Zn", "2b", 0.5, 0, 0.8079], ["Zn", "4d", 0, 0.2017, 0.72], ["Zn", "4e", 0.5, 0.2064, 0.5343]], "relaxed_in": "r²SCAN", "starting_structure": "a calculated one from the Alexandria database"}, "values": {"filled_shells": {"Sc 3d": {"electrons_per_atom": 2.5, "centre_eV": -1.7, "lower_mark_eV": -5.5, "upper_mark_eV": -0.2}, "Zn 3d": {"electrons_per_atom": 10.0, "centre_eV": -7.65, "lower_mark_eV": -8.2, "upper_mark_eV": -7.2}}, "states_at_the_fermi_level_per_eV_per_atom": 0.38, "mean_states_per_eV_per_atom_in_ranges_from_the_fermi_level": {"−1.5 to 0 eV": 0.36, "−0.3 to 0 eV": 0.33, "0 to 0.3 eV": 0.35, "0 to 1.5 eV": 0.35}, "shares_at_the_fermi_level_percent": {"Sc 3d": 40, "Zn 3d": 2, "the rest": 59}, "states_at_the_fermi_level_per_eV_per_atom_of_its_element": {"Sc 3d": 1.2, "Zn 3d": 0.008}}, "ground_state": {"method": "r²SCAN", "program": "our DFT code", "energy_above_hull_meV_per_atom": 59, "magnetic_order": "none"}, "notes_on_the_results": {"notes": ["Within 1.5 eV of the Fermi level the density of states, per eV and atom and averaged over about 0.1 eV, is highest (0.40) at −1.35 eV. Within 1.5 eV of the Fermi level it is lowest (0.29) at −0.30 eV.", "The rest of the states lies in shells that aren't named, such as most elements' outer s, or in no orbital, as between the atoms. At the Fermi level it is so large that the named shells are a poor description. Most metals' empty p shells aren't projected on, so their neighbours' counts and shares take in part of that weight."]}, "run_times": {"this_property": ["Our DFT code, r²SCAN single point with density of states (8 atoms, 392 k-points, 2,704-point k-mesh for the density of states): 37 s on 16 vCPUs (AMD EPYC)."]}}